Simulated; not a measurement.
{"formula": "Rb2LaNpTe4", "space_group": "P2/m", "property": "altermagnetism and spin splitting", "method": {"name": "r²SCAN+rVV10", "program": "dft", "known_error": "Its classing of a given order agreed with a second analysis for all 137 antiferromagnets in our tests, so it is as sure as the calculated order and structure."}, "notes": ["These values belong to the calculated collinear order, which may well not be the real one, and another order would have others.", "The values leave out spin–orbit coupling.", "The remaining notes are on the crystal's structure and ground state.", "A partly filled 5f shell has several states in r²SCAN, and a calculation can end in one that is up to 0.1 eV per atom above the lowest, with another gap and another ranking of the magnetic orders.", "The moments on neptunium are the spins alone, without the orbital moment, which opposes the spin and is usually as large or larger. The real moments on neptunium, and their order, may be quite different, or they may vanish.", "With moments on an open 5f shell, the gap in r²SCAN+rVV10 was typically one to two thirds of HSE06's in our tests, both without spin–orbit coupling, which may narrow them.", "With spin–orbit coupling a gap in r²SCAN+rVV10 is usually too narrow, so it needn't be nearer the real one than the gap without.", "r²SCAN+rVV10 can choose the wrong magnetic order, or give one to a crystal that really has none."], "values": {"is_altermagnet": false, "largest_spin_moment_within_a_sphere_μB": 3.86}, "structure": {"cell": {"a": 8.088, "b": 4.657, "c": 8.837, "beta": 107.62}, "sites": [["Rb", "1a", 0, 0, 0], ["Rb", "1e", 0.5, 0.5, 0], ["La", "1f", 0, 0.5, 0.5], ["Np", "1g", 0.5, 0, 0.5], ["Te", "2m", 0.2409, 0, 0.7091], ["Te", "2n", 0.268, 0.5, 0.2925]], "relaxed_in": "r²SCAN+rVV10", "starting_structure": "a calculated one from the Alexandria database"}, "ground_state": {"method": "r²SCAN+rVV10", "program": "dft", "energy_above_hull_meV_per_atom": 2, "magnetic_order": "antiferromagnetic"}, "notes_on_the_results": {"notes": ["In the calculated order, spins are opposed in all of the Np–Np pairs at 4.66 Å. The real crystal's pattern can be another.", "It isn't an altermagnet, since a translation takes one spin's atoms to the other's, which makes the two spins' bands the same at every k-point. None of the orders that were searched is one."]}}